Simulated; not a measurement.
{"formula": "CaSb2S4", "space_group": "C2", "property": "electric field gradients and quadrupole couplings", "method": {"name": "r²SCAN+rVV10", "program": "dft", "known_error": "In our tests on 74 crystals, 83 quadrupole couplings of various elements lay typically 10% from the measured ones, and within 25% four times in five, though small ones can be far off."}, "notes": ["The gradients are for atoms at rest. Vzz is the tensor's principal value of largest size. A coupling is the size of eQVzz/h, for the isotope's tabulated quadrupole moment Q (Stone, IAEA, INDC(NDS)-0833, 2021). A site's number counts its element's sites in the structure's order.", "Spin–orbit coupling is left out, which can move the gradients at and beside Sb. In our tests it moved some heavy elements' by next to nothing, and Bi's in Bi₂Se₃ by over half.", "The remaining notes are on the crystal's structure and ground state.", "The gap in r²SCAN+rVV10 is typically 20 to 30% too narrow, by our tests."], "caution": "Some of these results are doubtful; see the notes after them.", "values": {"sites": {"Ca1": {"Vzz_1e21_V_per_m2": 1.54, "asymmetry": 0.59, "isotope": "43Ca", "quadrupole_coupling_size_MHz": 1.52, "highest_NQR_line_MHz": 0.313}, "Ca2": {"Vzz_1e21_V_per_m2": -0.89, "asymmetry": 0.66, "isotope": "43Ca", "quadrupole_coupling_size_MHz": 0.878, "highest_NQR_line_MHz": 0.179}, "Sb1": {"Vzz_1e21_V_per_m2": -22.4, "asymmetry": 0.42, "Vzz_axis": "at 41° to its shortest bond (to S)", "isotope": "121Sb", "quadrupole_coupling_size_MHz": 294, "highest_NQR_line_MHz": 85.5}, "Sb2": {"Vzz_1e21_V_per_m2": -26.0, "asymmetry": 0.52, "Vzz_axis": "at 37° to its shortest bond (to S)", "isotope": "121Sb", "quadrupole_coupling_size_MHz": 341, "highest_NQR_line_MHz": 97.7}, "S1": {"Vzz_1e21_V_per_m2": 10.7, "asymmetry": 0.81, "isotope": "33S", "quadrupole_coupling_size_MHz": 18.0, "highest_NQR_line_MHz": 9.95}, "S2": {"Vzz_1e21_V_per_m2": -10.7, "asymmetry": 0.96, "isotope": "33S", "quadrupole_coupling_size_MHz": 17.9, "highest_NQR_line_MHz": 10.2}, "S3": {"Vzz_1e21_V_per_m2": 11.0, "asymmetry": 0.39, "isotope": "33S", "quadrupole_coupling_size_MHz": 18.5, "highest_NQR_line_MHz": 9.48}, "S4": {"Vzz_1e21_V_per_m2": -12.0, "asymmetry": 0.69, "isotope": "33S", "quadrupole_coupling_size_MHz": 20.2, "highest_NQR_line_MHz": 10.9}}}, "structure": {"cell": {"a": 12.26, "b": 9.383, "c": 8.591, "beta": 134.21}, "sites": [["Ca", "2a", 0, 0, 0], ["Ca", "2b", 0, 0.1527, 0.5], ["Sb", "4c", 0.0034, 0.4958, 0.7312], ["Sb", "4c", 0.2135, 0.8089, 0.6983], ["S", "4c", 0.0356, 0.8762, 0.7305], ["S", "4c", 0.0602, 0.2479, 0.8652], ["S", "4c", 0.1932, 0.4167, 0.6494], ["S", "4c", 0.193, 0.5497, 0.2411]], "relaxed_in": "r²SCAN+rVV10", "starting_structure": "a calculated one from the Alexandria database"}, "ground_state": {"method": "r²SCAN+rVV10", "program": "dft", "energy_above_hull_meV_per_atom": 69, "magnetic_order": "none"}, "notes_on_the_results": {"notes": ["By Löwdin's projections, Sb1's p orbital along the axis of Vzz holds 0.93 electrons, and the two across it 0.73 each on average; Sb2's p orbital along the axis of Vzz holds 0.95 electrons, and the two across it 0.73 each on average. These counts move charge from anions to cations, so they compare only between sites with like neighbours, and to about 0.03 electron. In our tests such counts followed large changes of a gradient, but not always those of about 10%.", "Where the asymmetry is near 1, Vzz's sign and axis say little.", "The remaining notes are on the crystal's structure and ground state.", "The crystal's relaxation began in space group P1 with 14 atoms in the primitive cell, and ended within 0.03 Å of the higher symmetry of space group C2."]}, "run_times": {"this_property": ["r²SCAN+rVV10 single point with electric field gradients (14 atoms, 5×5×5 k-mesh): 19 s on 16 vCPUs (AMD EPYC).", "r²SCAN+rVV10 single point (14 atoms, 5×5×5 k-mesh): 26 s on 16 vCPUs (AMD EPYC).", "Together these used 12 vCPU-minutes."]}}